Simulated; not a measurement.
{"step": "Rh(hfac)(CO)2* + H* → Rh(CO)2* + Hhfac*", "abbreviations": {"Hhfac": "hexafluoroacetylacetone (enol), C5H2O2F6", "hfac": "hexafluoroacetylacetonate, C5HO2F6"}, "face": "Rh(111)", "about": "Part of a network of reactions for the thermal atomic layer deposition of Rh on itself. The slab was cut from the crystal at rev-vdW-DF2's lattice (a = 3.811 Å), and is 6.6 Å thick, with its lowest 50% of atoms held. In rev-vdW-DF2's tests of this slab with Cl, CO and an adatom, a finer k-mesh than the energies' moved an energy of adsorption by up to 0.01 eV (0.6%), a wider cell (where the site was the same) by 0.04 eV (2.1%), and more held layers by 0.06 eV (3.0%), where the percentages are of those energies' mean size. The clean slab has no moment in rev-vdW-DF2, but r²SCAN+rVV10 has a magnetic state that is 3 meV an atom lower, which isn't used.", "method": "Plane-wave PAW DFT in our DFT code. rev-vdW-DF2 made the structures and vibrations, from starts that learned potentials proposed, and r²SCAN+rVV10, optB88-vdW and RPBE are single points on those structures. optB88-vdW is close kin to rev-vdW-DF2, so their agreement shows little, and RPBE has no dispersion, so it binds large fragments too weakly. A star marks what is adsorbed. Each fragment is alone in its cell on a clean face, where a film that grows is crowded and rough. Energies are electronic, with no zero-point energy unless they say so. The slab is Rh100, with its lowest 50 atoms held, in a cell of 1.57 nm² by 25 Å, with a dipole correction. Its k-mesh is 2×2 shifted for structures and 3×3 for energies, which are extrapolated from a Gaussian smearing of 0.2 eV. Each energy had a search for lower electronic states. rev-vdW-DF2's also tested for a magnet, and the other methods have spin only where it found one. Wavenumbers are with the slab held still, so by the reduced mass the stretch of a bond to one of its atoms is too low, by up to about half where that atom is much the lighter. Reactants and products are each at their lowest found, and apart, from runs that aren't among those timed here. For a metal complex that any cycle doses, a whole silane, H2, O2, O3 and N2O, that is only among the forms in which it lands from the gas. Atoms count as bonded within 1.22 times the sum of their covalent radii plus 0.1 Å, and hollows of different stacking aren't told apart.", "search": "The learned potential PET-MAD began 32 scans, and refined the lowest. Another learned potential climbed from 32 copies of the lowest tops. DFT tried 1 of the lowest paths, and a lower one may exist. Moves between sites and conformers are taken to be faster than the step. One calculator jumped between all these structures, which is the likely cause of any warning on its trajectory's energy.", "known_errors": ["Against 15 barriers of small molecules on Ru, Rh, Ir and NiAl, derived from measurements (three are those of functionals that match molecular beams, one of them RPBE), the mean absolute error was 0.41 eV (46% of the mean size) in rev-vdW-DF2, 0.50 (55%) in r²SCAN+rVV10, 0.35 (39%) in optB88-vdW and 0.16 (18%) in RPBE. On average rev-vdW-DF2 put the 7 from the gas 0.56 eV (77%) too low, the 5 splittings on the surface 0.29 eV (31%) too low and the 3 recombinations 0.28 eV (22%) too high. In rev-vdW-DF2, 29 differences between them of over 0.2 eV (0.87 on average) were 58% off, and 86% had the right sign. So rev-vdW-DF2 missed our pass mark (0.2 eV and 25%, with differences under 50% off and 85% right in sign). RPBE met it. Trends between faces are barely tested. No measured case had a halogen, a precursor or a large ligand, or was on Mo or a silicide.", "In all 26 whole reactions that were checked against tabulated enthalpies (of metal halides, carbonyls and RuO₄), all four methods put the way from the gaseous precursor to the film too far uphill, by a mean 1.6 to 1.9 eV a molecule (47% to 57% of the mean size). Their spread doesn't show this error, and how it's shared among the steps is unknown.", "A random 162 steps were searched again on PET-MAD alone, about three times as hard and from another seed. In rev-vdW-DF2 its top was over 0.1 eV lower (about 14% of a typical barrier) in 24, and that much higher in 11. Only 10 of the lower ones were converged saddles that lead to the products, and those were at most 0.5 eV lower.", "As a test of the program alone, VASP made r²SCAN+rVV10 single points on the same structures for 1099 steps of smaller fragments without spin. Its barriers differed from our DFT code's by a mean 0.004 eV (0.6% of their mean size), and by at most 0.03."], "outcome": "The top is a saddle that was converged on DFT's forces, with a negative curvature along its mode. DFT relaxations from its two sides gave the structures before and after it. Those could stop at 0.05 eV/Å, so either may be a shelf and no true minimum. It's the highest point of a path of several stages, not all of which DFT followed.", "top_above_the_reactants_eV": {"rev-vdW-DF2": 1.27, "r²SCAN+rVV10": 1.45, "optB88-vdW": 1.23, "RPBE": 0.87, "range": "0.58 eV, 48% of their mean size (0.22 eV without RPBE)"}, "reaction_energy_eV": {"rev-vdW-DF2": 0.2, "r²SCAN+rVV10": 0.23, "optB88-vdW": 0.29, "RPBE": 0.12, "range": "0.17 eV, 81% of their mean size (0.09 eV without RPBE)", "signs": "agree"}, "rates": {"about": "By transition-state theory, at kT/h over the highest in free energy of the top and the two sides, with no tunnelling, diffusion or count of equivalent paths. Where two fragments meet, a constant is per site, and is to be multiplied by both coverages. The adsorbate's atoms vibrate harmonically on a rigid slab, with imaginary modes and those under 50 cm⁻¹ raised to that, which understates the entropy of what is loosely bound.", "°C": [200, 300, 400], "forward": {"rev-vdW-DF2_zero_point_change_to_the_top_eV": 0.11, "rev-vdW-DF2_prefactor_over_the_top_at_300_°C_per_s": "9.5e+13", "log10_rate_constant_per_s": {"rev-vdW-DF2": [-0.8, 1.8, 3.7], "r²SCAN+rVV10": [-2.7, 0.3, 2.3], "optB88-vdW": [-0.4, 2.2, 4.0], "RPBE": [3.4, 5.3, 6.6], "range": [6.1, 5.0, 4.3], "range_without_RPBE": [2.3, 1.9, 1.7]}}, "backward": {"rev-vdW-DF2_zero_point_change_to_the_top_eV": -0.01, "rev-vdW-DF2_prefactor_over_the_top_at_300_°C_per_s": "1.7e+14", "log10_rate_constant_per_s": {"rev-vdW-DF2": [2.9, 4.9, 6.4], "r²SCAN+rVV10": [1.3, 3.6, 5.3], "optB88-vdW": [4.3, 6.1, 7.4], "RPBE": [6.2, 7.7, 8.7], "range": [4.9, 4.1, 3.4], "range_without_RPBE": [3.0, 2.5, 2.1]}}}, "in_rev-vdW-DF2": {"apart": {"Rh(hfac)(CO)2*": "Rh to 3 Rh; C to 1 Rh (×5); O to 1 Rh", "H*": "H to 3 Rh", "Rh(CO)2*": "Rh to 3 Rh; C to 1 Rh; C to 3 Rh", "Hhfac*": "O to 1 Rh; C to 1 Rh (×3)"}, "along_the_path": {"before": {"eV_against_the_top_on_the_structures_mesh": -0.32, "parting_Rh1–O11_Å": 2.13, "forming_O6–H20_Å": 0.99, "bonded": "Rh to 3 Rh; C to 1 Rh (×4); O to 1 Rh"}, "top": {"eV_against_the_top_on_the_structures_mesh": 0.0, "parting_Rh1–O11_Å": 2.94, "forming_O6–H20_Å": 0.98, "bonded": "Rh to 3 Rh; C to 1 Rh (×4); O to 1 Rh"}, "after": {"eV_against_the_top_on_the_structures_mesh": -0.24, "parting_Rh1–O11_Å": 3.73, "forming_O6–H20_Å": 0.98, "bonded": "Rh to 3 Rh; C to 1 Rh (×4); O to 1 Rh"}}, "at_the_top": {"bonds_to_the_slab_Å": {"Rh1–Rh(s)": [2.5, 2.69, 3.09], "C4–Rh(s)": [1.98], "C7–Rh(s)": [2.12], "C8–Rh(s)": [2.18], "C10–Rh(s)": [2.15], "O11–Rh(s)": [2.07]}, "own_bonds_Å": {"Rh1–C2": 1.85, "C2–O3": 1.16, "Rh1–C4": 1.99, "C4–O5": 1.18, "O6–C7": 1.4, "C7–C8": 1.44, "C8–C10": 1.48, "C10–O11": 1.35, "C10–C12": 1.54, "C12–F13": 1.36, "C12–F14": 1.35, "C12–F15": 1.36, "C7–C16": 1.53, "C16–F17": 1.37, "C16–F18": 1.35, "C16–F19": 1.35}, "bader_charge_e": -0.78, "bader_charges_e": {"Rh1": 0.33, "C2": 0.94, "O3": -1.1, "C4": 0.81, "O5": -1.08, "O6": -1.03, "C7": 0.46, "C8": -0.07, "C10": 0.57, "O11": -0.98, "C12": 1.74, "F13": -0.64, "F14": -0.64, "F15": -0.61, "C16": 1.74, "F17": -0.64, "F18": -0.61, "F19": -0.64}, "work_function_eV": {"clean": 5.42, "with_it": 5.56}, "d_band_centre_of_the_bonded_atoms_when_clean_eV": -1.77, "largest_move_of_a_slab_atom_Å": 0.24, "wavenumbers_cm-1": "49i 27 37 40 46 49 56 59 65 78 89 92 125 156 169 188 202 206 218 259 293 302 335 344 360 368 376 404 408 430 439 457 476 480 507 547 556 596 634 677 716 758 783 892 956 991 1055 1061 1094 1106 1159 1172 1196 1218 1297 1432 1775 1976 3035 3540", "structure_Å": "Rh1 0.00 0.00 2.18; C2 1.03 -1.11 3.25; O3 1.61 -1.92 3.85; C4 -1.90 -0.53 1.98; O5 -2.67 -0.92 2.79; O6 1.74 3.09 2.55; C7 1.46 4.44 2.30; C8 0.11 4.91 2.16; H9 -0.06 5.94 2.49; C10 -1.12 4.09 2.08; O11 -1.00 2.75 1.96; C12 -2.18 4.47 3.13; F13 -2.41 5.81 3.17; F14 -3.36 3.85 2.92; F15 -1.75 4.10 4.37; C16 2.37 5.33 3.14; F17 3.68 4.98 2.99; F18 2.09 5.17 4.46; F19 2.26 6.65 2.86; H20 2.70 3.00 2.73; Rh(s) -0.25 -2.22 0.05; Rh(s) -1.70 0.08 0.10; Rh(s) 1.14 0.08 -0.04; Rh(s) 1.13 4.81 0.24; Rh(s) -1.62 4.77 0.10; Rh(s) -0.31 2.41 0.05"}}, "notes": ["Whatever has over nine atoms other than H is in a wider cell than the rest. Each energy is taken against its own cell's clean slab."], "notes_on_the_results": {"doubts": ["Rh(CO)2* has a ligand that touches its Rh only by another atom than the usual C, which is 2.59 Å away."]}, "run_times": ["a search for a fragment's poses with the learned potential PET-MAD (119 atoms): 3,265 s on 16 vCPUs (Intel Xeon).", "a search for a step's saddles with the learned potential PET-MAD (120 atoms): 3,218 s on 16 vCPUs (Intel Xeon).", "rev-vdW-DF2 search for a saddle and its ends in our DFT code, with the learned potential PET-MAD choosing the steps (120 atoms): 18,436 s on 16 vCPUs (Intel Xeon).", "rev-vdW-DF2 relaxation of a slab in our DFT code (100 atoms): 59 s on 16 vCPUs (AMD EPYC).", "rev-vdW-DF2 single point on a slab in our DFT code, with a search for lower electronic states, 3 runs (100 to 120 atoms): 37 to 1,587 s each on 16 vCPUs (AMD EPYC, Intel Xeon).", "r²SCAN+rVV10 single point on a slab in our DFT code, with a search for lower electronic states, 2 runs (100 to 120 atoms): 352 to 1,546 s each on 16 vCPUs (AMD EPYC, Intel Xeon).", "optB88-vdW single point on a slab in our DFT code, with a search for lower electronic states, 2 runs (100 to 120 atoms): 75 to 252 s each on 16 vCPUs (AMD EPYC, Intel Xeon).", "RPBE single point on a slab in our DFT code, with a search for lower electronic states, 2 runs (100 to 120 atoms): 57 to 101 s each on 16 vCPUs (AMD EPYC).", "searches for saddles and their ends with a learned potential, and not DFT (120 atoms): 35 s on one shared H100.", "rev-vdW-DF2 force constants of an adsorbate by finite differences in our DFT code, 4 runs (120 atoms): 1,132 to 4,379 s each on 16 vCPUs (AMD EPYC, Intel Xeon)."]}